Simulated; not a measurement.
{"formula": "KCr5Se8", "space_group": "C2/m", "property": "electric field gradients and quadrupole couplings", "method": {"name": "r²SCAN", "program": "dft", "known_error": "In our tests on 74 crystals, none a known magnet or with a U, 83 quadrupole couplings lay typically 10% from the measured ones, but small ones can be far off, and in four salts with nearly degenerate d orbitals Fe's Mössbauer splittings were mostly 1.6 to 3 times too large."}, "notes": ["The gradients are for atoms at rest. Vzz is the tensor's principal value of largest size. A coupling is the size of eQVzz/h, for the isotope's tabulated quadrupole moment Q (Stone, IAEA, INDC(NDS)-0833, 2021). A site's number counts its element's sites in the structure's order.", "The gradients are those of the magnetic state, whose order, uneven filling of the orbitals or slight distortion can give a site a gradient or an asymmetry that the structure's symmetry forbids. Where it makes a site's atoms differ, the largest is given. An NQR line leaves out the hyperfine field of that order, which would split it.", "The remaining notes are on the crystal's structure and ground state.", "r²SCAN can choose the wrong magnetic order, or give one to a crystal that really has none."], "caution": "Some of these results are doubtful; see the notes after them.", "structure": {"cell": {"a": 18.958, "b": 3.677, "c": 9.103, "beta": 105.41}, "sites": [["K", "2a", 0, 0, 0], ["Cr", "2d", 0, 0.5, 0.5], ["Cr", "4i", 0.1579, 0, 0.4745], ["Cr", "4i", 0.2045, 0, 0.8343], ["Se", "4i", 0.0761, 0, 0.6509], ["Se", "4i", 0.2619, 0, 0.3442], ["Se", "4i", 0.3298, 0, 0.0115], ["Se", "4i", 0.4162, 0, 0.677]], "relaxed_in": "r²SCAN", "starting_structure": "a calculated one from the Materials Project"}, "values": {"sites": {"K": {"Vzz_1e21_V_per_m2": 1.55, "asymmetry": 1.0, "isotope": "39K", "quadrupole_coupling_size_MHz": 2.26, "highest_NQR_line_MHz": 1.31}, "Cr1": {"Vzz_1e21_V_per_m2": -1.89, "asymmetry": 0.5, "isotope": "53Cr", "quadrupole_coupling_size_MHz": 6.86, "highest_NQR_line_MHz": 3.57}, "Cr2": {"Vzz_1e21_V_per_m2": -0.69, "asymmetry": 0.63, "isotope": "53Cr", "quadrupole_coupling_size_MHz": 2.49, "highest_NQR_line_MHz": 1.32}, "Cr3": {"Vzz_1e21_V_per_m2": -1.25, "asymmetry": 0.35, "isotope": "53Cr", "quadrupole_coupling_size_MHz": 4.53, "highest_NQR_line_MHz": 2.31}, "Se1": {"Vzz_1e21_V_per_m2": 4.7, "asymmetry": 0.28}, "Se2": {"Vzz_1e21_V_per_m2": -4.85, "asymmetry": 0.4}, "Se3": {"Vzz_1e21_V_per_m2": -4.34, "asymmetry": 0.71}, "Se4": {"Vzz_1e21_V_per_m2": 4.56, "asymmetry": 0.85}}}, "ground_state": {"method": "r²SCAN", "program": "dft", "energy_above_hull_meV_per_atom": 0, "magnetic_order": "ferromagnetic"}, "notes_on_the_results": {"notes": ["Where the asymmetry is near 1, Vzz's sign and axis say little.", "The remaining notes are on the crystal's structure and ground state.", "The gap depends on the magnetic order: on the k-points of the final runs in r²SCAN, an order with opposed spins at +3.5 meV per Cr has a gap about 0.3 eV wider than the given order's.", "Without a U, the gap in r²SCAN of a compound with moments on an open d shell can be several times too narrow."]}, "run_times": {"this_property": ["r²SCAN single point with electric field gradients (14 atoms, 150 k-points, spin-polarised): 38 s on 16 vCPUs (AMD EPYC)."]}}